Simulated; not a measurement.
{"formula": "MnInF4", "space_group": "P-1", "property": "magnetic ordering temperature, exchange couplings and magnons", "method": {"name": "r²SCAN+U (U = 1.7 eV on Mn) fit to collinear orders' energies, with a classical Monte Carlo", "program": "The DFT code and UppASD 6.0.2", "known_error": "On oxides and fluorides with a U it was mostly too low, and came within a quarter of the measured ordering temperature for 7 of 9 in our first test but only 1 of 11 in a second, where it gave 0.1 to 2 times the measured one, and it was far too high for a ferromagnetic iodide."}, "notes": ["The couplings are from the energies of collinear orders, with the relaxed crystal held. 28 runs were made, in cells of up to 24 atoms. The k-meshes have 32 to 72 points.", "The magnons are from linear spin-wave theory without anisotropy.", "The Curie–Weiss temperature is much rougher than an ordering temperature, and can have the wrong sign where couplings compete.", "A coupling's neighbours are the number of such pairs that an atom of its first site has, on average.", "With the same couplings, quantum spins S would have mean-field and Curie–Weiss temperatures (S + 1)/S times as large as these classical ones.", "With a U the couplings and magnons may still be too strong. Classical spins order too low, which can hide that in the temperature.", "An element's sites are numbered as they come in the structure.", "The remaining notes are on the crystal's structure and ground state.", "In our tests on five chlorides and bromides, the gap in r²SCAN with a U was up to 1.5 eV too narrow. We have tested no fluoride, whose gap may be several eV too narrow.", "r²SCAN+U can choose the wrong magnetic order, or give one to a crystal that really has none."], "caution": "Some of these results are doubtful; see the notes after them.", "values": {"neel_temperature_K": 18, "mean_field_temperature_K": 33, "curie_weiss_temperature_K": -36, "model_keeps_the_order": true, "magnon_bandwidth_meV": 3.6, "fastest_magnon_speed_km_per_s": 1.8, "slowest_magnon_speed_km_per_s": 0.62, "mean_spins_with_what_they_induce_μB": {"Mn1": 5.0, "Mn2": 5.0}, "chief_couplings": [{"pair": "Mn1–Mn2", "distance_Å": 3.31, "neighbours": 2, "spins": "opposed", "J_meV": -0.87}, {"pair": "Mn1–Mn2", "distance_Å": 3.89, "neighbours": 2, "spins": "opposed", "J_meV": -3.35}, {"pair": "Mn1–Mn2", "distance_Å": 5.93, "neighbours": 2, "spins": "parallel", "J_meV": -0.02}, {"pair": "Mn1–Mn1", "distance_Å": 5.07, "neighbours": 2, "spins": "parallel", "J_meV": -0.1}, {"pair": "Mn1–Mn1", "distance_Å": 6.61, "neighbours": 2, "spins": "parallel", "J_meV": -0.05}, {"pair": "Mn1–Mn1", "distance_Å": 6.73, "neighbours": 2, "spins": "opposed", "J_meV": -0.06}, {"pair": "Mn1–Mn1", "distance_Å": 6.86, "neighbours": 2, "spins": "opposed", "J_meV": -0.21}, {"pair": "Mn1–Mn1", "distance_Å": 7.26, "neighbours": 2, "spins": "opposed", "J_meV": -0.17}, {"pair": "Mn2–Mn2", "distance_Å": 5.14, "neighbours": 2, "spins": "parallel", "J_meV": -0.1}, {"pair": "Mn2–Mn2", "distance_Å": 6.61, "neighbours": 2, "spins": "parallel", "J_meV": -0.04}, {"pair": "Mn2–Mn2", "distance_Å": 6.86, "neighbours": 2, "spins": "opposed", "J_meV": -0.08}]}, "structure": {"cell": {"a": 5.142, "b": 5.072, "c": 6.855, "alpha": 106.76, "beta": 111.11, "gamma": 99.29}, "sites": [["Mn", "1a", 0, 0, 0], ["Mn", "1e", 0.5, 0.5, 0], ["In", "2i", 0.1961, 0.7278, 0.4948], ["F", "2i", 0.0655, 0.0718, 0.7251], ["F", "2i", 0.1213, 0.6256, 0.8991], ["F", "2i", 0.4318, 0.2396, 0.1935], ["F", "2i", 0.4955, 0.7914, 0.3511]], "relaxed_in": "r²SCAN+U (U = 1.7 eV on Mn)", "starting_structure": "a calculated one from the Alexandria database"}, "ground_state": {"method": "r²SCAN+U", "program": "dft", "energy_above_hull_meV_per_atom": 54, "magnetic_order": "antiferromagnetic"}, "notes_on_the_results": {"notes": ["They are fitted to E = −Σ J e·e over pairs of unit vectors, so a positive J favours parallel spins. There are 16 couplings, out to 7.3 Å, which take in those of longer bonds. Of the couplings, 5 are too small to tell from none, and taken as none. The fit has no separate term for one bond within that reach, at 7.26 Å, so its coupling is either missing or taken in by others. The fit misses the energies by 0.02 meV per spin, where those energies span 9.0 meV per spin.", "All of one atom's couplings add up to: Mn1 +9.00, Mn2 +8.28 meV. In such a sum each counts as positive where it favours this order. In the model, parallel spins lie 9.0 meV per spin above this order, with the structure held.", "In the model this order is stable against every small turn, so no spiral, canting or other order lies lower."]}, "run_times": {"this_property": ["r²SCAN+U single point, 26 runs (24 atoms, spin-polarised): from 4 s to 27 s (both of those: 36 k-points) on 16 vCPUs, summing to 4.9 min.", "r²SCAN+U single point, 2 runs (12 atoms, 72 k-points, spin-polarised): 25 to 26 s each on 4 vCPUs (Intel Xeon).", "UppASD, classical Heisenberg Monte Carlo temperature scan with the model's ground state and spin waves (4 spins and 28 couplings per cell, supercells of some thousands of spins): 18 s on 16 vCPUs (AMD EPYC).", "Together these used 87 vCPU-minutes."]}}